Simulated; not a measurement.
{"material": "amorphous W₅₀Ir₄₀Au₁₀", "nominal_atomic_percent": {"Au": 10.0, "Ir": 40.0, "W": 50.0}, "how_its_cells_were_made": "The learned potential PET-MAD-S 1.6 cooled 6 melts of about 100 atoms (starting temperature 2600 to 2900 K) at 21 to 190 K/ps, with its pressure corrected to DFT's, to 45% of their starting temperature, and then to 300 K in a few ps. VASP, in r²SCAN at one k-point, without spin, then relaxed each glass's atoms and volume at 0 K. So fast a quench leaves more disorder than a real glass has, and the composition may really crystallise or unmix.", "cell": "Number 5 of 6. One cell's values scatter about the glass's.", "atoms_in_the_cell": {"Au": 10, "Ir": 40, "W": 50}, "structure": {"method": "A learned potential's quench, relaxed in r²SCAN by VASP.", "cubic_cell_side_angstrom": 11.677, "positions_angstrom": {"Au": [[4.06, 4.25, 3.15], [8.73, 4.67, 2.23], [8.55, 4.72, 10.64], [2.95, 2.09, 1.83], [6.58, 4.05, 4.43], [2.39, 4.67, 0.59], [11.58, 6.75, 10.34], [11.14, 4.7, 0.26], [8.85, 6.89, 3.84], [9.2, 6.88, 0.59]], "Ir": [[2.0, 11.67, 11.4], [11.39, 6.21, 2.49], [7.34, 11.3, 3.39], [10.09, 0.93, 8.21], [7.28, 0.2, 0.68], [1.07, 5.23, 7.1], [0.82, 9.76, 1.14], [6.53, 8.57, 8.21], [0.5, 0.82, 1.81], [5.81, 5.42, 9.69], [0.64, 3.43, 2.47], [11.53, 9.19, 5.75], [3.4, 6.69, 2.16], [3.92, 8.9, 3.35], [1.11, 0.43, 8.93], [2.32, 10.14, 5.04], [6.82, 7.14, 5.8], [7.43, 1.22, 7.46], [10.91, 3.02, 9.57], [3.0, 0.46, 6.75], [8.71, 10.57, 10.63], [1.31, 9.17, 10.16], [7.34, 2.96, 0.81], [6.3, 6.19, 2.97], [0.03, 7.7, 7.89], [4.13, 2.31, 5.07], [1.27, 3.16, 5.2], [11.65, 10.66, 3.67], [3.16, 2.24, 10.29], [4.07, 8.82, 9.06], [5.58, 8.05, 1.15], [6.35, 0.41, 9.78], [4.67, 6.54, 7.39], [4.79, 3.48, 0.4], [3.87, 6.69, 11.14], [8.65, 2.69, 5.55], [1.5, 4.51, 9.71], [9.24, 8.07, 9.22], [7.13, 7.54, 10.7], [9.15, 9.58, 4.17]], "W": [[1.63, 5.52, 4.13], [8.21, 10.53, 8.15], [10.99, 0.33, 10.89], [1.89, 9.85, 7.59], [11.17, 6.58, 5.49], [10.91, 3.1, 6.8], [10.89, 1.67, 3.98], [1.41, 7.32, 0.82], [7.63, 6.22, 8.2], [4.7, 1.99, 7.92], [2.79, 10.99, 2.22], [6.44, 1.34, 5.19], [5.91, 9.74, 10.77], [4.7, 11.21, 4.55], [2.07, 0.96, 4.15], [10.56, 9.09, 11.26], [10.25, 5.53, 8.22], [10.51, 8.58, 2.28], [6.54, 8.63, 3.58], [2.38, 6.89, 8.89], [3.6, 11.38, 9.42], [3.82, 4.32, 8.77], [0.87, 2.44, 11.47], [6.35, 5.44, 0.58], [6.27, 4.05, 7.12], [10.02, 2.33, 1.13], [5.58, 1.74, 2.41], [4.63, 0.65, 0.16], [6.27, 2.97, 9.92], [9.23, 8.39, 6.67], [2.19, 7.49, 6.14], [8.35, 1.94, 3.09], [10.58, 4.28, 4.23], [5.33, 10.98, 7.53], [9.8, 11.39, 1.93], [5.38, 10.57, 1.91], [3.41, 4.52, 6.22], [8.67, 1.65, 10.49], [1.7, 2.65, 7.85], [8.55, 3.36, 8.28], [0.35, 0.35, 6.21], [7.05, 10.03, 5.79], [4.42, 6.58, 4.68], [8.83, 5.26, 6.05], [10.91, 10.17, 8.41], [4.58, 8.83, 6.1], [1.34, 8.2, 3.51], [8.03, 9.35, 1.38], [3.47, 9.29, 0.11], [9.44, 11.66, 5.74]]}}, "density": {"method": "The volume that VASP's r²SCAN gave after the learned potential's quench.", "known_error": "Against 31 measured amorphous metals it was 3% high on average, and its root-mean-square error in a change was 9%.", "g_per_cm3": 19.7}, "resistivity": {"method": "Calculated by the Kubo–Greenwood formula, in r²SCAN without spin, by our plane-wave PAW DFT code, at 500 eV on a shifted 3×3×3 mesh. The formula's delta function is broadened to a half-width of 0.1 eV at 1/e of its height. The conductivity is averaged over the axes. The structure is VASP's relaxed one, with no thermal motion, so the temperature enters only by the Fermi function. Spin–orbit coupling, localisation beyond the cell, and a real sample's impurities, voids and surfaces are left out.", "known_error": "It narrowly missed our bar on 93 measured amorphous metals with under 40% of Mn, Fe and Co. It was about 10% low on average, and the root-mean-square error of the logarithm was 26% (32% among films), against 53% for one constant. By a split made afterwards, the 71 that are based on transition metals give 21% against 28%, with 83% of clearly different pairs in the right order, where our bar is 85%. All ten that measure over 300 µΩ cm came out at 0.4 to 0.7 of that. Only one of the 93 held nitrogen, and none was a boride or phosphide of an early transition metal.", "cautions": ["Some of these results are doubtful; see the notes after them."], "at_300_k_microohm_cm": 155.0, "at_other_broadenings_microohm_cm": {"0.05 eV": 165.0, "0.2 eV": 147.0, "0.4 eV": 140.0}, "notes_on_the_results": {"cautions": ["In this cell, the program found no broadening at which the conductivity is level at 300 K.", "Among the checked alloys that were calculated at 100 to 200 µΩ cm, one constant did as well as this method (22%), so a small difference from another such alloy may not be real."]}}, "density_of_states": {"method": "Our sums over the same levels, in r²SCAN without spin, by our plane-wave PAW DFT code, each broadened by exp(−x²/s²) with s = 0.15 eV, and counting both spins.", "known_error": "It wasn't checked against measurements. A measured Sommerfeld coefficient is larger than the bare one, by the electrons' coupling to vibrations and spins.", "at_the_fermi_level_per_ev_and_atom": 0.66}, "run_times": ["r²SCAN ground state and Kubo–Greenwood sums in our DFT code (100 atoms): 391 s on 16 vCPUs (AMD EPYC)."]}